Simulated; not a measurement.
{"formula": "Li2HfO3", "space_group": "C2/c", "property": "point defect", "of": {"defect": "F on O's site", "site": ["O", "8f", 0.2298, 0.4243, 0.5135]}, "method": {"name": "r²SCAN supercell at one k-point, searched from several starting structures in PBEsol, relaxed in VASP, given its energies by single points in our DFT code, corrected for its size, and set against HSE06's band edges", "program": "VASP 6.6.1 for the supercells' structures, with our DFT code for their energies, our DFT code for the band edges and the permittivity, and pydefect 0.10.1 for the correction", "known_error": "Twenty donors' levels were 0.15 eV from measured ones on average, but the seven deeper than 0.1 eV were 0.4 off and the worst 1.4; formation energies were 0.5 eV off for Schottky and Frenkel pairs, nearly all in halides, and a like calculation of neutral oxygen vacancies was 0.8 eV off. All those tests but the oxygen vacancies' had VASP's energies for the supercells, and not our DFT code's. The cells weren't relaxed again in our DFT code, which would usually change the energies only slightly. A capture's relaxation and emission peak are more sensitive to that."}, "notes": ["The remaining notes are on the crystal's structure and ground state.", "The gap in r²SCAN is typically 20 to 30% too narrow, by our tests."], "caution": "Some of these results are doubtful; see the notes after them.", "values": {"host_band_gap_eV": 6.02, "stable_charges": [1, 0], "further_charges_may_be_stable": true, "transition_levels": [{"charges": "+1/0", "above_valence_band_eV": 5.28, "below_conduction_band_eV": 0.74, "kind": "electron localised at the defect"}], "formation_energy_with_fermi_level_at_valence_band_top_eV": {"+1": -3.82, "0": 1.46, "-1": 7.85, "-2": 13.97}, "formation_energy_with_fermi_level_in_mid_gap_eV": -0.81, "growth_for_these_energies": {"favours_the_defect": "most", "chemical_potentials_from_elements_at_0_K_eV": {"F": -5.86, "O": -5.67}, "in_equilibrium_with": ["solid HfO₂ from the Materials Project", "solid LiF from the Materials Project", "solid Hf₆O (structure by analogy)"]}, "unpaired_electrons": {"+1": 0, "0": 1}, "capture_of_a_carrier": {"charge_before": 0, "captures": "hole", "zero_phonon_line_eV": 5.28, "relaxation_energy_eV": 1.37, "mean_phonon_energy_meV": 65, "huang_rhys_factor": 21.2, "classical_barrier_to_nonradiative_capture_eV": 2.8, "emission_peak_if_radiative_eV": 3.91, "emission_width_at_300_K_eV": 0.76}}, "structure": {"cell": {"a": 5.363, "b": 8.967, "c": 5.359, "beta": 112.29}, "sites": [["Li", "4e", 0, 0.2407, 0.25], ["Li", "4e", 0, 0.9249, 0.25], ["Hf", "4e", 0, 0.5913, 0.25], ["O", "4c", 0.25, 0.25, 0], ["O", "8f", 0.2298, 0.4243, 0.5135]], "relaxed_in": "r²SCAN", "starting_structure": "a calculated one from the Materials Cloud three-dimensional crystals database, as copied in the data set Massive Atomic Diversity"}, "ground_state": {"method": "r²SCAN", "program": "our DFT code", "energy_above_hull_meV_per_atom": 0, "magnetic_order": "none"}, "notes_on_the_results": {"notes": ["Charges from +1 to −3 were calculated, in a supercell of 96 atoms whose images lie 10.7 Å apart. There, at one mean-value k-point, away from Γ, VASP relaxed 20 defect structures with PBEsol, and then, with r²SCAN, the best at each charge that the defect held. A relaxation stops, often at its first step in the second functional, once it is predicted to gain under 4 meV more in the first or 8 meV in the second, and that gain is counted. One that runs out of steps may have up to 50 meV left. The size correction (after Kumagai and Oba) uses a static permittivity of 19 to 47 by axis. Of two sites it is on the one that is lowest at a charge of +1, by 0.27 eV in PBEsol. Its other charges were started only there, and on another site its levels may differ.", "Aligned by the mean electrostatic potential, HSE06's valence-band top lies 0.75 eV below r²SCAN's, and its conduction-band bottom 0.30 eV above r²SCAN's, whose gap is 4.97 eV with the supercell's settings. These values leave out spin–orbit coupling, which narrows the ground state's gap by 0.02 eV. Unless it is said below, a deep level stays put while those edges move, so its depth changes by that edge's shift.", "The formation energies and levels are from single points in our DFT code with r²SCAN, at the same k-point, on the structures that VASP relaxed: the perfect cell's and the defect's at charges of +1, 0, −1, −2 and −3, and also as the trapped electron distorts it. The elements' energies are our DFT code's too, as the chemical potentials are. The structures, the spins, the orbitals that decide which states count and the relaxation that follows a capture are VASP's. So are r²SCAN's own gap and band edges above, and the energy by which the perfect crystal traps a carrier, which therefore compares only roughly with the energies here.", "At the level (+1/0) the electron is localised on a pair of Hf that were 3.11 Å apart. Its energy is taken from the orbital that it fills, in the distorted cell with that orbital empty, since r²SCAN would spread it out, and moves with the conduction-band bottom from r²SCAN to HSE06. It isn't known whether the defect can turn negative, since no starting structure put a second electron into the first one's distortion.", "At a charge of +1, it has 3 Li at 2.10 to 2.38 Å and 2 Hf at 2.22 to 2.26 Å, where O had 4 Li at 2.03 to 2.38 Å and 2 Hf at 2.09 Å (of which 1 Li is now 2.64 Å away). At a charge of 0 the defect has the localised electron. It is shared by two Hf, which close from 3.11 to 2.89 Å and hold 43% and 36% of its orbital.", "At a charge of 0 the defect can capture a hole from the valence-band top, which frees 5.28 eV. The atoms then move, by 2.7 amu^½ Å in mass-weighted distance, and give 1.37 eV to phonons, so the emission peaks at 3.91 eV. Of that relaxation, 0.42 eV is the correction for the cell's size, mostly for the ions' polarisation beyond it. The motion and its forces are only those within the cell. By the forces that set off that motion, the phonons' mean energy is 65 meV, and so the Huang–Rhys factor is 21. That makes the band 0.70 eV wide at half its height in the cold, and 0.76 eV at 300 K. The two states' parabolas cross 2.8 eV up, which is the classical barrier to capture without light. Any error in HSE06's gap passes into these energies. Stiff modes rule the phonons' mean energy, so the Huang–Rhys factor is a lower bound. The hole is taken from its band's edge, though by this method it first traps itself in this crystal, by 0.77 eV, which would lower the zero-phonon line by as much. In our tests in GaN, this method's emission peaks were 0.15 to 0.9 eV too low.", "By this method an electron also traps itself in the perfect crystal, by 0.32 eV, so no more than the rest of its depth binds it to the defect.", "F₂ and O₂ are taken as no richer than at 1000 K and 1 bar, and all else is at 0 K. With the Fermi level less than 3.82 eV above the valence-band top its energy is below zero, so it would form until it had pushed the Fermi level back.", "Only the nearest neighbours are listed, so longer bonds may be left out. HSE06 often makes so wide a gap too narrow, by a few tenths of an eV or, in the widest, by over 2 eV, so levels may lie further from one edge or both than is given, and one just inside the true gap may be missed. The edges' error also passes into the formation energies of charged states, and of those with a shallow or localised carrier."]}, "run_times": {"this_property": ["Our DFT code, r²SCAN single point, 8 runs: from 6 s (12 atoms, 84 k-points) to 2.2 min (96 atoms, 1 k-point, spin-polarised, charged cell) on 4 vCPUs (Intel Xeon), summing to 8.3 min.", "Our DFT code, HSE06 single point with band energies (12 atoms, 60 k-points, bands at 3 k-points): 42 s on 16 vCPUs (Intel Xeon).", "Our DFT code, r²SCAN single point with band energies (12 atoms, 180 k-points, bands at 4 k-points): 26 s on 4 vCPUs (Intel Xeon 6975P-C).", "Our DFT code, r²SCAN DFPT Γ-point phonons, permittivity and Born charges with their ground state (12 atoms, 84 k-points, further k-points of its own for the field's response): 33 s on 4 vCPUs (AMD EPYC 9R45).", "pydefect, finite-size charge corrections, 26 runs: 1 to 6 s each on 4 vCPUs, summing to 81 s.", "Our DFT code, r²SCAN single point with band energies (12 atoms, 180 k-points, bands at 18 k-points): 27 s on 4 vCPUs (Intel Xeon).", "Its runs, timed or not, include those on the perfect crystal, and any on an element, but not those behind its hull of competing phases."]}}